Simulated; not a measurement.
{"formula": "Pd2HfGe", "space_group": "Cmcm", "property": "relaxed structure and formation energy", "method": {"name": "r²SCAN", "program": "dft", "known_error": "On alloys and other crystals with few anions or none in our tests, it missed measured formation enthalpies by 0.05 eV per atom and volumes by 1.5% on average. Its competing phases and elements may have used any of our builds. Put on one zero, their energies agreed within 0.13 meV per atom in nine of ten, but about one magnetic run in fifty ended in another state."}, "notes": ["A learned potential took the relaxation's first steps, and DFT finished it. No distortion of lower symmetry was looked for, except any that an order of spins or orbitals brings, so the crystal may be unstable against one.", "The values with spin–orbit coupling rest on a further run, with no atom moved. All the others leave it out.", "The hull is built from a list of measured and predicted phases of these elements, in the same method. Most of those were relaxed by a learned potential and then loosely by DFT, which in a few left the potential's cell as it was.", "In our tests the cohesive energies of 22 transition metals missed by 0.4 eV per atom on average, and a compound carries its elements' errors in proportion.", "The states at the Fermi level are averaged over about 0.1 eV.", "The formation energy is relative to fcc Pd (ferromagnetic in r²SCAN, unlike the real metal; the moments lower that metal by about 10 meV per Pd atom), hcp Hf and diamond Ge.", "Our list of phases has no other structure of this formula, so none was compared."], "structure": {"cell": {"a": 3.743, "b": 9.94, "c": 7.081}, "sites": [["Pd", "8f", 0, 0.132, 0.0524], ["Hf", "4c", 0, 0.4501, 0.25], ["Ge", "4c", 0, 0.7345, 0.25]], "relaxed_in": "r²SCAN", "before_relaxation": {"source": "a calculated one from the Alexandria database", "space_group": "Cmcm", "cell": {"a": 3.736, "b": 10.059, "c": 7.152}, "sites": [["Pd", "8f", 0, 0.1311, 0.0518], ["Hf", "4c", 0, 0.4508, 0.25], ["Ge", "4c", 0, 0.735, 0.25]]}}, "values": {"formation_energy_eV_per_atom": -0.71, "energy_above_hull_meV_per_atom": 97, "cohesive_energy_eV_per_atom": 5.32, "band_gap_eV": 0.0, "states_at_fermi_level_per_eV_per_atom": 0.57, "unenhanced_sommerfeld_coefficient_mJ_per_K2_per_mol_of_atoms": 1.34, "density_g_per_cm3": 11.7, "volume_Å3_per_atom": 16.47, "magnetic_order": "none", "formation_energy_with_spin_orbit_eV_per_atom": -0.708, "band_gap_with_spin_orbit_eV": 0.0, "states_at_fermi_level_with_spin_orbit_per_eV_per_atom": 0.57, "dimensions_of_bonding": 3, "is_polar": false, "nearest_neighbours_Å": {"Pd–Ge": 2.52, "Hf–Ge": 2.83}, "neighbours": {"Pd": "3 Ge (1 at 2.52 and 2 at 2.55 Å), 4 Pd (1 at 2.73, 1 at 2.80 and 2 at 3.09 Å) and 4 Hf (2 at 2.95 and 2 at 2.96 Å)", "Hf": "3 Ge (1 at 2.83 and 2 at 2.85 Å), 8 Pd (4 at 2.95 and 4 at 2.96 Å) and 4 Hf (2 at 3.68 and 2 at 3.74 Å) [2 more Pd at 3.46 Å]", "Ge": "6 Pd (2 at 2.52 and 4 at 2.55 Å) and 3 Hf (1 at 2.83 and 2 at 2.85 Å)"}, "shortest_distances_of_other_pairs_Å": {"Ge–Ge": 3.74}, "lowest_mixture_of_other_formulas": [{"formula": "HfPdGe", "space_group": "Pnma", "share_of_atoms": 0.562, "formation_energy_eV_per_atom": -0.859, "structure_is_by_analogy": true}, {"formula": "HfPd5Ge", "space_group": "P4/mmm", "share_of_atoms": 0.438, "formation_energy_eV_per_atom": -0.74, "structure_is_from": "Alexandria"}], "energy_above_that_mixture_meV_per_atom": 97}, "notes_on_the_results": {"notes": ["No lower state came from starting with parallel or opposed spins."]}, "run_times": {"relaxation_and_ground_state": ["The learned potential PET-MAD, first guess at the structure, which DFT may not use (8 atoms): 14 s on 4 vCPUs (AMD EPYC).", "r²SCAN single point, 8 runs (8 atoms): from 8 s (240 k-points, light settings) to 22 s (240 k-points, spin-polarised, light settings) on 4 vCPUs (AMD EPYC), summing to 1.9 min.", "r²SCAN single point, 4 runs (16 atoms, spin-polarised, light settings): from 9 s (120 k-points) to 17 s (150 k-points) on 16 vCPUs (AMD EPYC), summing to 49 s.", "r²SCAN relaxation, 2 runs (8 atoms): 12 s (288 k-points, 7 steps) and 13 s (750 k-points, 6 steps) on 16 vCPUs (AMD EPYC).", "r²SCAN single point with band energies (8 atoms, 384 k-points, bands at 295 k-points): 29 s on 16 vCPUs (Intel Xeon).", "r²SCAN single point with density of states (8 atoms, 144 k-points, 1,152-point k-mesh for the density of states): 20 s on 4 vCPUs (AMD EPYC).", "r²SCAN+SOC single point with density of states (8 atoms, 144 k-points, 1,152-point k-mesh for the density of states): 27 s on 16 vCPUs (AMD EPYC).", "Together these used 45 vCPU-minutes."]}}